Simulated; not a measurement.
{"material": "amorphous Ta₄₃Hf₃₆Si₂₁ oxide", "family": "amorphous high-κ oxides", "design": {"base": "Ta", "second": "Hf", "second_percent": 36, "third": "Si", "third_percent": 21, "fourth": null, "fourth_percent": 0, "nitrogen": 0}, "nominal_atomic_percent": {"Hf": 11.2, "O": 68.9, "Si": 6.53, "Ta": 13.37}, "method": "One cell of this glass, which learned potentials quenched from the melt and DFT then relaxed. One cell's values scatter about the glass's. Springs kept the hot anions from pairing. So fast a quench leaves more disorder than a real glass has, and the composition may really crystallise or unmix. VASP then calculated the cells in r²SCAN+rVV10 at one k-point, without spin. A cell counts as relaxed if no force is over 0.15 eV/Å. A learned potential proposes how the ions follow a strain or a field, and directions in which it slides are pinned. That can leave one cell's modulus a fifth too high. The moduli are Voigt's averages, an upper bound. Neighbours are counted within 1.32 times the cation's usual distance to its three nearest anions, and their means are over the cations. The mean bond length averages each kind of bond's median. The formation energy is from the elements' crystals and molecules, whose runs had their own cutoff and k-meshes, with no correction. The electrons' responses are plain r²SCAN's. The spectrum is of independent electrons on a finer mesh, with the empty bands raised by HSE06's shift. Tauc's line is fitted where α is 30,000 to 200,000 per cm, and no gap is given where it ends well below the cells' lowest transitions. The index is at 633 nm, from ε∞ in a finite field, with that spectrum's dispersion.", "check_against_measurements": {"summary": "Against measurements on dense films and bulk glasses of oxides and oxynitrides, this method's mean error, and its root-mean-square error in a change, were: density 1% low and 5% (45 cases); Young's modulus 18% low and 21% (29 cases); index 1% high and 3% (34 cases); dielectric constant κ 3% low and 37% (76 cases); Tauc gap 13% low and 23% (31 cases, and 1 with no value). Over amorphous materials of all sorts, they were 1% high and 2% for 50 bond lengths, and 1% high and 13% for 53 coordination numbers. No formation energy or thermal conductivity was compared.", "properties": {"density": {"bar": "met", "least_change_taken_as_resolved": "12%"}, "Young's modulus": {"bar": "missed, with an error in a change of 21% (23% among films), against a bar of 11% and 64% for predicting no change", "least_change_taken_as_resolved": "26%"}, "refractive index": {"bar": "missed, with an error in a change of 4.1% among films, against a bar of 3.5% and 19% for predicting no change", "least_change_taken_as_resolved": "7%"}, "dielectric constant κ": {"bar": "missed, with an error in a change of 37% (45% among films), against a bar of 15% and 90% for predicting no change", "least_change_taken_as_resolved": "57%"}, "Tauc gap": {"bar": "missed, with an error in a change of 23%, against a bar of 9% and 39% for predicting no change", "least_change_taken_as_resolved": "26%"}, "mean bond length": {"bar": "missed, with an error in a change of 2.7% among films, against a bar of 2% and 22% for predicting no change", "least_change_taken_as_resolved": "4%"}, "mean coordination number": {"bar": "missed, with an error in a change of 13% (15% among films), against a bar of 10% and 69% for predicting no change", "least_change_taken_as_resolved": "17%"}}}, "atoms_in_the_cell": {"Hf": 11, "O": 71, "Si": 7, "Ta": 14}, "density_g_per_cm3": 6.704, "youngs_modulus_gpa": 95.618, "mean_coordination": 5.344, "mean_bond_length_angstrom": 1.947, "formation_energy_ev_per_atom": -3.219, "bulk_modulus_gpa": 66.569, "shear_modulus_gpa": 37.925, "failures": [], "structure_from_the_learned_potential": {"cubic_cell_side_angstrom": 11.329, "positions_angstrom": {"Hf": [[5.116, 6.515, 10.017], [8.224, 7.558, 8.697], [6.143, 0.79, 0.493], [10.867, 9.905, 9.618], [7.396, 9.055, 0.278], [11.039, 5.679, 8.702], [0.211, 10.639, 1.589], [6.196, 10.914, 8.382], [8.961, 5.185, 2.4], [9.144, 2.462, 5.163], [0.124, 2.525, 2.947]], "O": [[2.686, 4.531, 11.181], [9.18, 8.792, 10.36], [7.055, 5.598, 2.663], [9.718, 10.383, 5.804], [11.278, 8.795, 0.525], [3.94, 3.83, 3.599], [5.894, 10.753, 4.225], [1.934, 5.874, 2.238], [8.049, 10.778, 1.203], [8.426, 8.024, 6.395], [9.949, 2.277, 6.97], [6.734, 7.813, 10.113], [10.673, 6.007, 1.552], [10.859, 10.127, 3.358], [5.165, 4.43, 10.005], [4.29, 10.503, 9.222], [8.036, 9.772, 8.079], [3.388, 9.605, 4.684], [4.114, 6.432, 3.334], [9.384, 6.242, 4.154], [3.562, 1.236, 3.211], [6.528, 1.205, 2.383], [5.975, 8.547, 1.473], [3.385, 2.812, 8.834], [5.605, 1.878, 10.129], [1.72, 6.504, 5.102], [6.577, 6.391, 8.187], [9.42, 6.389, 9.921], [2.145, 10.422, 0.916], [3.957, 6.276, 8.233], [7.451, 1.269, 8.138], [1.369, 1.491, 7.876], [3.132, 11.118, 6.785], [10.517, 0.22, 8.721], [4.487, 7.567, 6.143], [8.179, 1.676, 0.05], [0.989, 10.645, 5.414], [0.325, 3.903, 8.473], [2.124, 8.734, 6.804], [0.4, 3.518, 1.214], [6.63, 6.049, 5.51], [5.824, 9.808, 6.773], [10.088, 1.09, 1.965], [5.552, 2.027, 4.694], [9.452, 6.028, 7.465], [0.449, 6.219, 10.635], [5.794, 3.908, 7.226], [10.162, 2.654, 10.133], [5.16, 6.215, 0.67], [3.625, 5.204, 5.895], [10.307, 8.78, 7.971], [1.309, 3.832, 3.872], [10.337, 11.131, 11.281], [6.135, 8.059, 3.97], [8.583, 7.451, 1.209], [5.075, 1.265, 7.673], [8.784, 4.162, 0.657], [4.553, 2.234, 0.945], [9.664, 3.496, 3.416], [8.424, 4.184, 5.774], [3.76, 8.04, 10.493], [1.527, 9.8, 9.701], [1.26, 0.966, 2.247], [7.894, 1.097, 4.685], [10.781, 1.225, 4.562], [2.423, 1.75, 11.166], [1.231, 6.547, 7.921], [7.79, 3.599, 9.549], [3.164, 2.374, 5.643], [4.42, 10.994, 0.575], [6.661, 10.617, 10.414]], "Si": [[6.468, 0.898, 3.955], [9.163, 9.389, 6.938], [10.879, 10.913, 4.77], [4.052, 2.375, 4.248], [2.381, 10.026, 5.884], [8.769, 3.145, 10.761], [9.142, 0.56, 0.801]], "Ta": [[10.99, 2.068, 8.441], [2.618, 6.915, 6.734], [3.06, 0.885, 1.372], [5.227, 9.186, 5.104], [5.306, 5.72, 6.806], [5.675, 6.855, 2.383], [1.135, 5.137, 0.773], [3.229, 9.787, 10.525], [3.198, 1.586, 7.323], [6.393, 2.707, 8.578], [3.877, 3.143, 10.618], [10.146, 7.319, 0.199], [8.508, 6.056, 5.739], [2.682, 5.25, 3.963]]}}, "structure_relaxed_by_dft": {"cubic_cell_side_angstrom": 11.303, "positions_angstrom": {"Hf": [[5.105, 6.49, 9.997], [8.198, 7.54, 8.673], [6.128, 0.785, 0.492], [10.838, 9.866, 9.61], [7.378, 9.014, 0.292], [10.996, 5.672, 8.683], [0.198, 10.6, 1.588], [6.199, 10.889, 8.368], [8.924, 5.194, 2.39], [9.121, 2.461, 5.145], [0.115, 2.532, 2.921]], "O": [[2.702, 4.538, 11.146], [9.143, 8.754, 10.341], [7.013, 5.551, 2.68], [9.713, 10.374, 5.812], [11.23, 8.781, 0.507], [3.952, 3.855, 3.585], [5.862, 10.736, 4.196], [1.939, 5.874, 2.231], [8.028, 10.734, 1.219], [8.383, 8.02, 6.379], [9.931, 2.267, 6.949], [6.707, 7.791, 10.093], [10.661, 5.987, 1.553], [10.822, 10.101, 3.356], [5.186, 4.41, 9.956], [4.286, 10.485, 9.201], [8.031, 9.758, 8.084], [3.385, 9.564, 4.648], [4.089, 6.462, 3.343], [9.374, 6.233, 4.14], [3.549, 1.251, 3.207], [6.537, 1.223, 2.373], [5.933, 8.531, 1.472], [3.412, 2.8, 8.811], [5.585, 1.866, 10.118], [1.696, 6.513, 5.094], [6.556, 6.377, 8.158], [9.364, 6.352, 9.905], [2.137, 10.384, 0.927], [3.943, 6.269, 8.223], [7.45, 1.266, 8.143], [1.382, 1.49, 7.855], [3.163, 11.092, 6.743], [10.502, 0.201, 8.691], [4.487, 7.551, 6.129], [8.145, 1.67, 0.054], [1.003, 10.641, 5.395], [0.314, 3.898, 8.454], [2.122, 8.726, 6.795], [0.418, 3.496, 1.181], [6.602, 6.032, 5.471], [5.831, 9.787, 6.752], [10.054, 1.092, 1.965], [5.554, 2.037, 4.681], [9.418, 6.029, 7.448], [0.43, 6.215, 10.602], [5.784, 3.9, 7.177], [10.146, 2.618, 10.126], [5.149, 6.174, 0.672], [3.585, 5.194, 5.893], [10.27, 8.723, 7.97], [1.308, 3.827, 3.862], [10.297, 11.101, 11.251], [6.171, 8.039, 3.958], [8.535, 7.374, 1.222], [5.087, 1.258, 7.652], [8.773, 4.158, 0.651], [4.54, 2.231, 0.962], [9.645, 3.5, 3.404], [8.405, 4.177, 5.766], [3.75, 8.011, 10.486], [1.523, 9.791, 9.684], [1.242, 0.96, 2.227], [7.886, 1.074, 4.686], [10.765, 1.239, 4.545], [2.427, 1.739, 11.121], [1.218, 6.539, 7.916], [7.775, 3.591, 9.52], [3.156, 2.392, 5.622], [4.405, 10.956, 0.577], [6.652, 10.582, 10.402]], "Si": [[6.462, 0.9, 3.941], [9.146, 9.37, 6.929], [10.86, 10.902, 4.763], [4.054, 2.397, 4.236], [2.388, 10.003, 5.855], [8.748, 3.132, 10.735], [9.107, 0.557, 0.806]], "Ta": [[10.968, 2.052, 8.423], [2.605, 6.903, 6.73], [3.043, 0.875, 1.375], [5.229, 9.159, 5.083], [5.292, 5.714, 6.783], [5.655, 6.833, 2.384], [1.144, 5.131, 0.766], [3.228, 9.762, 10.512], [3.206, 1.581, 7.294], [6.36, 2.708, 8.551], [3.886, 3.132, 10.604], [10.11, 7.278, 0.191], [8.478, 6.054, 5.716], [2.665, 5.252, 3.969]]}}, "run_times": ["melt and quench on the learned potential PET-MAD-S 1.6 (with VASP's single points, to correct its pressure), 6 runs (96 to 103 atoms): 8,028 to 10,809 s each on 4 vCPUs (AMD EPYC).", "r²SCAN+rVV10 relaxation in VASP, 6 runs (96 to 103 atoms): 424 to 1,534 s each on 16 vCPUs (AMD EPYC, Intel Xeon).", "r²SCAN response to a field in VASP, 4 runs (96 to 103 atoms): 1,162 to 3,221 s each on 16 vCPUs (AMD EPYC, Intel Xeon).", "r²SCAN+rVV10 force constants in VASP, 4 runs (96 to 103 atoms): 691 to 1,196 s each on 16 vCPUs (AMD EPYC, Intel Xeon).", "r²SCAN+rVV10 elastic constants in VASP, 6 runs (96 to 103 atoms): 841 to 1,343 s each on 16 vCPUs (AMD EPYC, Intel Xeon).", "HSE06 levels in VASP, 4 runs (96 to 103 atoms): 211 to 496 s each on 16 vCPUs (AMD EPYC, Intel Xeon).", "r²SCAN optical spectrum in VASP, 4 runs (96 to 103 atoms): 709 to 957 s each on 16 vCPUs (AMD EPYC, Intel Xeon).", "r²SCAN response to a field in VASP (again, by damped steps, as the Born charges had missed their sum rule), 2 runs (96 to 103 atoms): 1,661 to 2,785 s each on 16 vCPUs (Intel Xeon)."]}